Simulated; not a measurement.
{"formula": "Ba2HfO4", "space_group": "I4/mmm", "property": "point defect", "of": {"defect": "interstitial Hf"}, "method": {"name": "r²SCAN supercell at one k-point, searched from several starting structures in PBEsol, relaxed in VASP, given its energies by single points in our DFT code, corrected for its size, and set against HSE06's band edges", "program": "VASP 6.6.1 for the supercells' structures, with our DFT code for their energies, our DFT code for the band edges and the permittivity, and pydefect 0.10.1 for the correction", "known_error": "This sort of defect wasn't checked systematically, but donors' levels deeper than 0.1 eV were 0.4 eV from measured ones on average, and anion vacancies' 0.6 eV; formation energies were 0.5 eV off for Schottky and Frenkel pairs, nearly all in halides, and a like calculation of neutral oxygen vacancies was 0.8 eV off. All those tests but the oxygen vacancies' had VASP's energies for the supercells, and not our DFT code's. The cells weren't relaxed again in our DFT code, which would usually change the energies only slightly."}, "notes": ["Charges from +4 to −2 were calculated, in a supercell of 63 atoms whose images lie 11.1 Å apart. There, at one mean-value k-point, away from Γ, VASP relaxed 18 defect structures with PBEsol, and then, with r²SCAN, the best at each charge that the defect held. A relaxation stops, often at its first step in the second functional, once it is predicted to gain under 4 meV more in the first or 8 meV in the second, and that gain is counted. One that runs out of steps may have up to 50 meV left. The size correction (after Kumagai and Oba) uses a static permittivity of 19 to 34 by axis.", "Where Hf has a partly filled d or f shell, its levels are less sure, since r²SCAN misplaces such a shell.", "Each charge's spin was chosen in PBEsol, at a k-point that splits degenerate levels, so a higher one may be the true one. Only its likeliest places were calculated, so a lower one may have been missed. Only the nearest neighbours are listed, so longer bonds may be left out. HSE06 often makes so wide a gap too narrow, by a few tenths of an eV or, in the widest, by over 2 eV, so levels may lie further from one edge or both than is given, and one just inside the true gap may be missed. The edges' error also passes into the formation energies of charged states, and of those with a shallow or localised carrier.", "The remaining notes are on the crystal's structure and ground state.", "The gap in r²SCAN is typically 20 to 30% too narrow, by our tests."], "caution": "Some of these results are doubtful; see the notes after them.", "structure": {"cell": {"a": 4.166, "c": 13.482}, "sites": [["Ba", "4e", 0, 0, 0.3524], ["Hf", "2a", 0, 0, 0], ["O", "4c", 0, 0.5, 0], ["O", "4e", 0, 0, 0.1561]], "relaxed_in": "r²SCAN", "starting_structure": "a calculated one from the Materials Project"}, "values": {"host_band_gap_eV": 4.85, "stable_charges": null, "transition_levels": [{"charges": "+4/+2", "above_valence_band_eV": null, "below_conduction_band_eV": null}, {"charges": "+2/+1", "above_valence_band_eV": null, "below_conduction_band_eV": null}, {"charges": "+1/0", "above_valence_band_eV": null, "below_conduction_band_eV": null}], "formation_energy_with_fermi_level_at_valence_band_top_eV": {"+4": null, "+2": -0.95, "+1": null, "0": null}, "formation_energy_with_fermi_level_in_mid_gap_eV": null, "growth_for_these_energies": {"favours_the_defect": "most", "chemical_potentials_from_elements_at_0_K_eV": {"Hf": -1.33}, "in_equilibrium_with": ["elemental Ba", "solid Ba₃Hf₂O₇ from the Materials Project"]}, "opposite_growth": {"chemical_potentials_from_elements_at_0_K_eV": {"Hf": -10.71}, "in_equilibrium_with": ["O₂ gas at 1000 K and 1 bar", "solid BaO from the Materials Project"], "adds_to_formation_energy_eV": 9.38}, "unpaired_electrons": {"+4": 0, "+2": 0, "+1": null}}, "ground_state": {"method": "r²SCAN", "program": "our DFT code", "energy_above_hull_meV_per_atom": 0, "magnetic_order": "none"}, "notes_on_the_results": {"notes": ["Aligned by the mean electrostatic potential, HSE06's valence-band top lies 0.73 eV below r²SCAN's, and its conduction-band bottom 0.28 eV above r²SCAN's, whose gap is 3.84 eV with the supercell's settings. These values leave out spin–orbit coupling, which hardly changes the ground state's gap. Unless it is said below, a deep level stays put while those edges move, so its depth changes by that edge's shift.", "The formation energies and levels are from single points in our DFT code with r²SCAN, at the same k-point, on the structures that VASP relaxed: the perfect cell's and the defect's at charges of +4, +3, +2, +1, 0, −1 and −2, and also as the trapped electron distorts it. The elements' energies are our DFT code's too, as the chemical potentials are. The structures, the spins, the orbitals that decide which states count, the band masses and the relaxation that follows a capture are VASP's. So are r²SCAN's own gap and band edges above.", "The level (+1/0) isn't given: a further electron may well be held like the one before it, but this method can't show how deeply. It isn't known whether the defect can turn negative.", "At a charge of +4, it has 5 O at 1.97 to 2.37 Å, and 3 O atoms have moved 0.6 to 0.7 Å towards it. At a charge of +2, it has 4 O at 2.04 to 2.14 Å, and one Ba atom has moved 1.7 Å away from it. At a charge of +1, with one unpaired electron and 57% of the atoms' spin on one Ba and one Hf, it has 4 O at 2.05 to 2.18 Å, and one Ba atom has moved 1.7 Å away from it.", "At a charge of 0 it or the atoms near it can rearrange, but the best such structure that was found misses being stable by 0.44 eV where it comes nearest: it has 3 O at 2.03 to 2.14 Å, and 2 Ba atoms have moved 0.8 to 1.0 Å away from it.", "From its element at 0 K, whatever else that would form, it costs 1.33 eV less.", "These numbers aren't settled, and are only for information. With the Fermi level at the valence-band top, the formation energy came out at 8.51 eV or less at a charge of 0. A bound isn't a run's energy, but that of the next charge with a weakly bound carrier added.", "O₂ is taken as no richer than at 1000 K and 1 bar, and all else is at 0 K. With the Fermi level near enough to the valence-band top its energy is below zero, so it would form until it had pushed the Fermi level back.", "At some charges this defect may be lower with a carrier that traps itself beside it, since such a trap wasn't sought at every charge. So the values that this is likeliest to change aren't given, and the others are for the structures that were found.", "At one or more charges, the potentials at the distant atoms, on which the correction for the supercell's size is aligned, disagree among themselves. So that correction is unusually uncertain there, and the values that it's likeliest to spoil aren't given."]}, "run_times": {"this_property": ["Our DFT code, r²SCAN single point, 10 runs: from 5 s (7 atoms, 72 k-points) to 4.4 min (64 atoms, 1 k-point, spin-polarised, charged cell) on 4 vCPUs, summing to 13 min.", "Our DFT code, HSE06 single point with band energies (7 atoms, 75 k-points, bands at 6 k-points): 46 s on 16 vCPUs (AMD EPYC).", "Our DFT code, r²SCAN single point with band energies, 2 runs (7 atoms, 147 k-points): 6 s (bands at 4 k-points) and 18 s (bands at 19 k-points) on 4 vCPUs.", "Our DFT code, r²SCAN DFPT Γ-point phonons, permittivity and Born charges with their ground state (7 atoms, 72 k-points, further k-points of its own for the field's response): 35 s on 4 vCPUs (AMD EPYC).", "pydefect, finite-size charge corrections, 29 runs: 2 to 4 s each on 4 vCPUs (AMD EPYC), summing to 74 s.", "Its runs, timed or not, include those on the perfect crystal, and any on an element, but not those behind its hull of competing phases."]}}